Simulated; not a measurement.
{"series": "Ag in conducting carbides, on a non-metal's site", "what_changes": "the host", "about": "These values are gathered from the members' own records, and the series may have further members that aren't given here. A pair of members is compared in the methods that have both. The methods disagree on it if two put it in opposite orders, each by more than any stated margin, and it's otherwise too close to tell if one is within that margin. Signs are counted likewise. A percentage is null where the mean size is within the margin. Agreement between methods doesn't show that they're right.", "quantities": [{"quantity": "the solution energy from the guest's element, with the replaced atom going to its own pure element, in eV", "methods_and_checks": [{"for": ["TiC (C site)", "Ti₂AlC (C site)", "Ti₃SiC₂ (C site)", "Ti₃SiC₂ (Si site)", "V₂AlC (C site)", "ZrC (C site)", "NbC (C site)", "Mo₂C (C site)", "hexagonal MoC (C site)", "HfC (C site)", "TaC (C site)", "Ta₂AlC (C site)", "Ta₂C (C site)", "WC (C site)", "W₂C (C site)"], "about": "Calculated in the DFT code at 0 K, at r²SCAN's structures, which began from a learned potential's search. The other methods are single points. These solution energies haven't been checked against measurements."}, {"for": ["VC (C site)"], "about": "The other methods are single points. These solution energies haven't been checked against measurements."}], "members": [{"member": "TiC (C site)", "r²SCAN": 5.23, "PBEsol": 5.09, "RPBE": 4.96, "optB86b-vdW": 5.09}, {"member": "Ti₂AlC (C site)", "r²SCAN": 4.66, "PBEsol": 4.33, "RPBE": 4.28, "optB86b-vdW": 4.44}, {"member": "Ti₃SiC₂ (C site)", "r²SCAN": 6.62, "PBEsol": 6.34, "RPBE": 6.22, "optB86b-vdW": 6.44}, {"member": "Ti₃SiC₂ (Si site)", "r²SCAN": 1.58, "PBEsol": 1.76, "RPBE": 1.53, "optB86b-vdW": 1.62}, {"member": "VC (C site)"}, {"member": "V₂AlC (C site)", "r²SCAN": 8.16, "PBEsol": 7.94, "RPBE": 7.68, "optB86b-vdW": 7.81}, {"member": "ZrC (C site)", "r²SCAN": 4.5, "PBEsol": 4.33, "RPBE": 4.34, "optB86b-vdW": 4.4}, {"member": "NbC (C site)", "note": "Its own record lists a doubt.", "r²SCAN": 4.85, "PBEsol": 4.65, "RPBE": 4.72, "optB86b-vdW": 4.7}, {"member": "Mo₂C (C site)", "r²SCAN": 7.4, "PBEsol": 7.45, "RPBE": 7.31, "optB86b-vdW": 7.27}, {"member": "hexagonal MoC (C site)", "r²SCAN": 8.96, "PBEsol": 8.78, "RPBE": 8.7, "optB86b-vdW": 8.68}, {"member": "HfC (C site)", "r²SCAN": 5.29, "PBEsol": 5.04, "RPBE": 5.03, "optB86b-vdW": 5.09}, {"member": "TaC (C site)", "r²SCAN": 6.14, "PBEsol": 5.75, "RPBE": 5.92, "optB86b-vdW": 5.8}, {"member": "Ta₂AlC (C site)", "r²SCAN": 8.92, "PBEsol": 8.57, "RPBE": 8.47, "optB86b-vdW": 8.45}, {"member": "Ta₂C (C site)", "r²SCAN": 9.24, "PBEsol": 8.8, "RPBE": 8.82, "optB86b-vdW": 8.71}, {"member": "WC (C site)", "r²SCAN": 10.31, "PBEsol": 10.02, "RPBE": 9.99, "optB86b-vdW": 9.95}, {"member": "W₂C (C site)", "r²SCAN": 6.29, "PBEsol": 6.29, "RPBE": 6.29, "optB86b-vdW": 6.02}]}, {"quantity": "the migration barrier of the guest and a vacancy as a pair, along the easiest direction, in eV", "methods_and_checks": [{"for": ["TiC (C site)", "Ti₃SiC₂ (Si site)", "ZrC (C site)", "NbC (C site)", "hexagonal MoC (C site)", "HfC (C site)", "TaC (C site)", "WC (C site)"], "about": "Calculated in the DFT code at 0 K, at r²SCAN's structures, which began from a learned potential's search. The other methods are single points. In compounds, activation energies were on average 51% off the measured ones, and 9 of 10 were too high. That misses our mark for the values."}, {"for": ["VC (C site)"], "about": "The other methods are single points. In compounds, activation energies were on average 51% off the measured ones, and 9 of 10 were too high. That misses our mark for the values."}], "members": [{"member": "TiC (C site)", "r²SCAN": 3.12, "PBEsol": 2.98, "RPBE": 2.81, "optB86b-vdW": 3.04}, {"member": "Ti₃SiC₂ (Si site)", "r²SCAN": 0.64, "PBEsol": 0.72, "RPBE": 0.7, "optB86b-vdW": 0.68}, {"member": "VC (C site)"}, {"member": "ZrC (C site)", "note": "Its own record lists a doubt.", "r²SCAN": 3.42, "PBEsol": 3.25, "RPBE": 3.14, "optB86b-vdW": 3.36}, {"member": "NbC (C site)", "note": "Its own record lists a doubt.", "r²SCAN": 3.13, "PBEsol": 3.1, "RPBE": 2.91, "optB86b-vdW": 3.1}, {"member": "hexagonal MoC (C site)", "note": "A host atom's hop limits the path, and atoms can take wrong sites well under its top. Cycles with two host atoms on wrong sites weren't tried, so the barrier is an upper bound. Its own record lists a doubt.", "r²SCAN": 2.94, "PBEsol": 2.77, "RPBE": 2.64, "optB86b-vdW": 2.77}, {"member": "HfC (C site)", "r²SCAN": 3.92, "PBEsol": 3.68, "RPBE": 3.57, "optB86b-vdW": 3.79}, {"member": "TaC (C site)", "r²SCAN": 3.3, "PBEsol": 3.27, "RPBE": 3.09, "optB86b-vdW": 3.29}, {"member": "WC (C site)", "note": "A host atom's hop limits the path, and atoms can take wrong sites well under its top. Cycles with two host atoms on wrong sites weren't tried, so the barrier is an upper bound. Its own record lists a doubt.", "r²SCAN": 3.78, "PBEsol": 3.47, "RPBE": 3.41, "optB86b-vdW": 3.49}]}, {"quantity": "the activation energy at a fixed concentration of vacancies, in eV", "methods_and_checks": [{"for": ["TiC (C site)", "Ti₃SiC₂ (Si site)", "ZrC (C site)", "NbC (C site)", "hexagonal MoC (C site)", "HfC (C site)", "TaC (C site)", "WC (C site)"], "about": "Calculated in the DFT code at 0 K, at r²SCAN's structures, which began from a learned potential's search. The other methods are single points. In compounds, activation energies were on average 51% off the measured ones, and 9 of 10 were too high. That misses our mark for the values."}, {"for": ["VC (C site)"], "about": "The other methods are single points. In compounds, activation energies were on average 51% off the measured ones, and 9 of 10 were too high. That misses our mark for the values."}], "members": [{"member": "TiC (C site)", "r²SCAN": 3.0, "PBEsol": 2.86, "RPBE": 2.69, "optB86b-vdW": 2.93}, {"member": "Ti₃SiC₂ (Si site)", "r²SCAN": 0.67, "PBEsol": 0.72, "RPBE": 0.71, "optB86b-vdW": 0.71}, {"member": "VC (C site)"}, {"member": "ZrC (C site)", "note": "Its own record lists a doubt.", "r²SCAN": 3.29, "PBEsol": 3.11, "RPBE": 3.0, "optB86b-vdW": 3.23}, {"member": "NbC (C site)", "note": "Its own record lists a doubt.", "r²SCAN": 3.13, "PBEsol": 3.09, "RPBE": 2.89, "optB86b-vdW": 3.09}, {"member": "hexagonal MoC (C site)", "note": "A host atom's hop limits the path, and atoms can take wrong sites well under its top. Cycles with two host atoms on wrong sites weren't tried, so the barrier is an upper bound. Its own record lists a doubt.", "r²SCAN": 2.21, "PBEsol": 2.09, "RPBE": 1.96, "optB86b-vdW": 2.07}, {"member": "HfC (C site)", "r²SCAN": 3.77, "PBEsol": 3.52, "RPBE": 3.41, "optB86b-vdW": 3.63}, {"member": "TaC (C site)", "r²SCAN": 3.19, "PBEsol": 3.16, "RPBE": 2.96, "optB86b-vdW": 3.17}, {"member": "WC (C site)", "note": "A host atom's hop limits the path, and atoms can take wrong sites well under its top. Cycles with two host atoms on wrong sites weren't tried, so the barrier is an upper bound. Its own record lists a doubt.", "r²SCAN": 3.06, "PBEsol": 2.77, "RPBE": 2.71, "optB86b-vdW": 2.74}]}, {"quantity": "the binding energy of the lowest pair of the guest and a vacancy, positive where they attract, in eV", "methods_and_checks": [{"for": ["TiC (C site)", "Ti₃SiC₂ (Si site)", "ZrC (C site)", "NbC (C site)", "hexagonal MoC (C site)", "HfC (C site)", "TaC (C site)", "WC (C site)"], "about": "Calculated in the DFT code at 0 K, at r²SCAN's structures, which began from a learned potential's search. The other methods are single points. In compounds, activation energies were on average 51% off the measured ones, and 9 of 10 were too high. That misses our mark for the values."}, {"for": ["VC (C site)"], "about": "The other methods are single points. In compounds, activation energies were on average 51% off the measured ones, and 9 of 10 were too high. That misses our mark for the values."}], "members": [{"member": "TiC (C site)", "r²SCAN": 0.12, "PBEsol": 0.12, "RPBE": 0.12, "optB86b-vdW": 0.12}, {"member": "Ti₃SiC₂ (Si site)", "r²SCAN": -0.03, "PBEsol": 0.0, "RPBE": -0.01, "optB86b-vdW": -0.03}, {"member": "VC (C site)"}, {"member": "ZrC (C site)", "note": "Its own record lists a doubt.", "r²SCAN": 0.13, "PBEsol": 0.14, "RPBE": 0.14, "optB86b-vdW": 0.14}, {"member": "NbC (C site)", "note": "Its own record lists a doubt.", "r²SCAN": -0.01, "PBEsol": 0.01, "RPBE": 0.02, "optB86b-vdW": 0.01}, {"member": "hexagonal MoC (C site)", "note": "A host atom's hop limits the path, and atoms can take wrong sites well under its top. Cycles with two host atoms on wrong sites weren't tried, so the barrier is an upper bound. Its own record lists a doubt.", "r²SCAN": 0.74, "PBEsol": 0.68, "RPBE": 0.68, "optB86b-vdW": 0.7}, {"member": "HfC (C site)", "r²SCAN": 0.15, "PBEsol": 0.17, "RPBE": 0.16, "optB86b-vdW": 0.16}, {"member": "TaC (C site)", "r²SCAN": 0.11, "PBEsol": 0.11, "RPBE": 0.13, "optB86b-vdW": 0.12}, {"member": "WC (C site)", "note": "A host atom's hop limits the path, and atoms can take wrong sites well under its top. Cycles with two host atoms on wrong sites weren't tried, so the barrier is an upper bound. Its own record lists a doubt.", "r²SCAN": 0.72, "PBEsol": 0.71, "RPBE": 0.7, "optB86b-vdW": 0.75}]}]}